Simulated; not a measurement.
{"formula": "Ca2CoRu3Ge4", "space_group": "P-4m2", "property": "relaxed structure and formation energy", "method": {"name": "r²SCAN", "program": "dft", "known_error": "On magnetic metals in our tests, it missed measured formation enthalpies by 0.08 eV per atom and volumes by 2% on average. Its competing phases and elements may have used any of our builds. Put on one zero, their energies agreed within 0.13 meV per atom in nine of ten, but about one magnetic run in fifty ended in another state."}, "notes": ["A learned potential took the relaxation's first steps, and DFT finished it. No distortion of lower symmetry was looked for, except any that an order of spins or orbitals brings, so the crystal may be unstable against one.", "The hull is built from a list of measured and predicted phases of these elements, in the same method. Most of those were relaxed by a learned potential and then loosely by DFT, which in a few left the potential's cell as it was.", "In our tests the cohesive energies of 22 transition metals missed by 0.4 eV per atom on average, and a compound carries its elements' errors in proportion.", "The states at the Fermi level are averaged over about 0.1 eV.", "A label such as Ru1 counts that element's sites, in the structure's order.", "Our list of phases has no other structure of this formula, so none was compared.", "r²SCAN puts the magnetic metals Cr, Fe and Co too low in energy beside many of their compounds, so one that has been made can seem unstable, most of all where that element is among its competing phases. In our tests, the formation energies of CoSb, Co₂P, Zr₂Co, HfCo₂, FeGe, FeSi and Cr₃Si lay about 0.1 to 0.2 eV per atom above measured ones, but those of Pt's alloys with Cr or Fe (CrPt₃, FePt, FePt₃ and Fe₃Pt) lay about as far below."], "caution": "Some of these results are doubtful; see the notes after them.", "structure": {"cell": {"a": 4.161, "c": 10.157}, "sites": [["Ca", "2g", 0, 0.5, 0.2486], ["Co", "1a", 0, 0, 0], ["Ru", "1b", 0.5, 0.5, 0], ["Ru", "1c", 0.5, 0.5, 0.5], ["Ru", "1d", 0, 0, 0.5], ["Ge", "2g", 0, 0.5, 0.6214], ["Ge", "2g", 0, 0.5, 0.8839]], "relaxed_in": "r²SCAN", "before_relaxation": {"source": "a calculated one, made by putting other elements into a structure from the Materials Project or the Crystallography Open Database and relaxing it with the learned potential PET-OMat", "space_group": "P-4m2", "cell": {"a": 4.222, "c": 10.121}, "sites": [["Ca", "2g", 0, 0.5, 0.2504], ["Co", "1a", 0, 0, 0], ["Ru", "1b", 0.5, 0.5, 0], ["Ru", "1c", 0.5, 0.5, 0.5], ["Ru", "1d", 0, 0, 0.5], ["Ge", "2g", 0, 0.5, 0.6201], ["Ge", "2g", 0, 0.5, 0.8848]]}}, "values": {"formation_energy_eV_per_atom": -0.504, "energy_above_hull_meV_per_atom": 15, "cohesive_energy_eV_per_atom": 4.83, "band_gap_eV": 0.0, "states_at_fermi_level_per_eV_per_atom": 0.57, "unenhanced_sommerfeld_coefficient_mJ_per_K2_per_mol_of_atoms": 1.33, "density_g_per_cm3": 6.92, "volume_Å3_per_atom": 17.58, "magnetic_order": "antiferromagnetic", "kind_of_order_is_decided_in_this_method": true, "net_moment_μB_per_formula_unit": 0.0, "dimensions_of_bonding": 3, "is_polar": false, "nearest_neighbours_Å": {"Co–Ge": 2.39, "Ru–Ge": 2.39, "Ca–Ge": 3.22}, "neighbours": {"Ca": "8 Ge (4 at 3.22 and 4 at 3.23 Å), 2 Co at 3.27 Å and 6 Ru (2 at 3.27 and 4 at 3.29 Å) [2 more Ge at 3.70 to 3.79 Å]", "Co": "4 Ge at 2.39 Å, 4 Ru at 2.94 Å and 4 Ca at 3.27 Å", "Ru1": "4 Ge at 2.39 Å, 4 Co at 2.94 Å and 4 Ca at 3.27 Å", "Ru2 and Ru3": "4 Ge at 2.42 Å, 4 Ru at 2.94 Å and 4 Ca at 3.29 Å", "Ge1": "4 Ru at 2.42 Å, 1 Ge at 2.67 Å and 4 Ca at 3.22 Å [1 more Ca at 3.79 Å]", "Ge2": "2 Co at 2.39 Å, 2 Ru at 2.39 Å, 1 Ge at 2.67 Å and 4 Ca at 3.23 Å [1 more Ca at 3.70 Å]"}, "lowest_mixture_of_other_formulas": [{"formula": "CaRu2Ge2", "space_group": "I4/mmm", "share_of_atoms": 0.75, "formation_energy_eV_per_atom": -0.56, "structure_is_from": "the Materials Project"}, {"formula": "CaCo2Ge2", "space_group": "I4/mmm", "share_of_atoms": 0.25, "formation_energy_eV_per_atom": -0.398, "structure_is_from": "the Materials Project"}], "energy_above_that_mixture_meV_per_atom": 15}, "notes_on_the_results": {"notes": ["The formation energy is relative to fcc Ca, ferromagnetic fcc Co (lower in r²SCAN than its usual form), hcp Ru and diamond Ge.", "Only some starts reach its moments, and DFT often gives such a metal moments that the real one lacks, so this one's may not be real."]}, "run_times": {"relaxation_and_ground_state": ["The learned potential PET-OMat, first guess at the structure, which DFT may not use (10 atoms): 10 s on 4 vCPUs (AMD EPYC).", "r²SCAN single point, 12 runs: from 11 s (10 atoms, 216 k-points, light settings) to 62 s (20 atoms, 98 k-points, spin-polarised, light settings) on 4 vCPUs (AMD EPYC), summing to 4.8 min.", "r²SCAN single point, 6 runs (spin-polarised): from 21 s (20 atoms, 108 k-points, light settings) to 89 s (20 atoms, 288 k-points) on 16 vCPUs (AMD EPYC), summing to 4.5 min.", "r²SCAN relaxation, 4 runs: from 15 s (10 atoms, 256 k-points, 6 steps) to 68 s (20 atoms, 120 k-points, spin-polarised, 4 steps) on 16 vCPUs (AMD EPYC), summing to 2.1 min.", "r²SCAN single point with band energies (20 atoms, 288 k-points, bands at 147 k-points, spin-polarised): 2.5 min on 16 vCPUs (AMD EPYC).", "Together these used 2.8 vCPU-hours."]}}